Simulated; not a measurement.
{"formula": "La2PtAu3Zn4", "space_group": "P-4m2", "property": "orbital make-up of the electronic states", "method": {"name": "r²SCAN, with Löwdin's projections of the states", "program": "our DFT code", "known_error": "In our tests on 61 crystals, our DFT code and VASP agreed within 0.05 eV on a centre and 1 point on a share nine times in ten, but another choice of orbitals often changes a share by 10 to 60% of itself, and typically moves a centre by 0.1 eV, or by 0.3 for an early metal's d and 0.7 for a metal's p."}, "notes": ["Our DFT code projects the states on free atoms' orbitals, made orthogonal by Löwdin's method, and our own script averages over energy, so counts and shares are approximate.", "A shell's centre is the mean energy of the middle 80% of its filled states, over all its element's atoms, and its marks are the means around their 10% and 90% points. Its count includes its share of the bonds, so a formally empty shell has one too.", "In our tests against measurement (in arXiv:1505.05245 and arXiv:2007.11150), r²SCAN put the d states of Zn and Cd 1.6 to 3.2 eV too high.", "Energies are from the Fermi level, and states are counted down to −12 eV, or −17 for La 5d and Zn 3d. A shell may have gaps between its marks, so its centre is a mean and needn't be a level. Weight in a distant band can pull a mark far out, and the centre too.", "Densities of states are of both spins, and are converged to about 5%, except beside narrow peaks and in dips. Those at the Fermi level are averaged over about 0.1 eV, so beside a steep edge they take in its tail.", "The d shell of La is wide enough to take in part of the neighbours' states, so its weight in the filled states and at the Fermi level can be too high.", "The f shell of La is empty in the free atom, so its count is mixed in from other states, and its weight in the filled states and at the Fermi level depends much on the projection.", "These states are calculated without spin–orbit coupling, which would split Au 5d and Pt 5d."], "caution": "Some of these results are doubtful; see the notes after them.", "values": {"filled_shells": {"La 5d": {"electrons_per_atom": 2.3, "centre_eV": -2.57, "lower_mark_eV": -6.5, "upper_mark_eV": -0.2}, "La 4f": {"electrons_per_atom": 0.2, "centre_eV": -1.96, "lower_mark_eV": -5.5, "upper_mark_eV": -0.2}, "Pt 5d": {"electrons_per_atom": 9.2, "centre_eV": -3.11, "lower_mark_eV": -5.1, "upper_mark_eV": -1.8}, "Au 5d": {"electrons_per_atom": 9.7, "centre_eV": -5.01, "lower_mark_eV": -6.7, "upper_mark_eV": -4.0}, "Zn 3d": {"electrons_per_atom": 10.0, "centre_eV": -7.46, "lower_mark_eV": -7.7, "upper_mark_eV": -6.5}}, "states_at_the_fermi_level_per_eV_per_atom": 0.57, "mean_states_per_eV_per_atom_in_ranges_from_the_fermi_level": {"−1.5 to 0 eV": 0.41, "−0.3 to 0 eV": 0.58, "0 to 0.3 eV": 0.63, "0 to 1.5 eV": 0.56}, "shares_at_the_fermi_level_percent": {"La 5d": 43, "La 4f": 4, "Pt 5d": 4, "Au 5d": 3, "Zn 3d": 1, "the rest": 45}, "states_at_the_fermi_level_per_eV_per_atom_of_its_element": {"La 5d": 1.21, "La 4f": 0.12, "Pt 5d": 0.22, "Au 5d": 0.062, "Zn 3d": 0.008}}, "structure": {"cell": {"a": 4.535, "c": 9.922}, "sites": [["La", "2g", 0, 0.5, 0.2406], ["Pt", "1a", 0, 0, 0], ["Au", "1b", 0.5, 0.5, 0], ["Au", "2g", 0, 0.5, 0.6272], ["Zn", "1c", 0.5, 0.5, 0.5], ["Zn", "1d", 0, 0, 0.5], ["Zn", "2g", 0, 0.5, 0.8805]], "relaxed_in": "r²SCAN", "starting_structure": "a calculated one from the Alexandria database"}, "ground_state": {"method": "r²SCAN", "program": "our DFT code", "energy_above_hull_meV_per_atom": 43, "magnetic_order": "none"}, "notes_on_the_results": {"notes": ["Within 1.5 eV of the Fermi level the density of states, per eV and atom and averaged over about 0.1 eV, is highest (0.71) at +0.45 eV. Within 1.5 eV of the Fermi level it is lowest (0.25) at −1.10 eV.", "The rest of the states lies in shells that aren't named, such as most elements' outer s, or in no orbital, as between the atoms. At the Fermi level it is so large that the named shells are a poor description. Most metals' empty p shells aren't projected on, so their neighbours' counts and shares take in part of that weight."]}, "run_times": {"this_property": ["Our DFT code, r²SCAN single point with density of states (10 atoms, 256 k-points, 1,575-point k-mesh for the density of states): 40 s on 16 vCPUs (AMD EPYC)."]}}